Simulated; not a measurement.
{"formula": "CaY2Mg", "space_group": "P4/mmm", "property": "Bader charges", "method": {"name": "r²SCAN, with Bader's analysis of the density", "program": "our DFT code", "known_error": "In our tests on over 100 crystals, our DFT code's and VASP's mean charges of an element differed by 0.01 e in the median, and by about 0.3 e at most, in perchlorates, where our DFT code's match a calculation with all the electrons."}, "notes": ["A Bader charge is not an oxidation state: in a salt it's usually smaller, and in an alloy it also counts how the atoms share the space.", "Our own script averages the atoms' charges, and gives any maximum of the density on a bond between two like atoms of a non-metal or metalloid to those atoms.", "Electrons between the atoms, as in an electride, count as an atom's unless the density has a maximum there."], "structure": {"cell": {"a": 3.79, "c": 9.121}, "sites": [["Ca", "1a", 0, 0, 0], ["Y", "2h", 0.5, 0.5, 0.2995], ["Mg", "1b", 0, 0, 0.5]], "relaxed_in": "r²SCAN", "starting_structure": "a calculated one from the Alexandria database"}, "values": {"mean_charges_e": {"Ca": 1.1, "Y": 0.16, "Mg": -1.42}, "mean_basin_volumes_Å3": {"Ca": 20.2, "Y": 37.5, "Mg": 35.9}}, "ground_state": {"method": "r²SCAN", "program": "our DFT code", "energy_above_hull_meV_per_atom": 75, "magnetic_order": "none"}, "run_times": {"this_property": ["Our DFT code, r²SCAN single point with Bader charges (4 atoms, 1,620 k-points): 30 s on 4 vCPUs (Intel Xeon)."]}}